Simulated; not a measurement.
{"formula": "MgZrGaAl", "space_group": "Pmmm", "property": "orbital make-up of the electronic states", "method": {"name": "r²SCAN, with Löwdin's projections of the states", "program": "our DFT code", "known_error": "In our tests on 61 crystals, our DFT code and VASP agreed within 0.05 eV on a centre and 1 point on a share nine times in ten, but another choice of orbitals often changes a share by 10 to 60% of itself, and typically moves a centre by 0.1 eV, or by 0.3 for an early metal's d and 0.7 for a metal's p."}, "notes": ["Our DFT code projects the states on free atoms' orbitals, made orthogonal by Löwdin's method, and our own script averages over energy, so counts and shares are approximate.", "A shell's centre is the mean energy of the middle 80% of its filled states, over all its element's atoms, and its marks are the means around their 10% and 90% points. Its count includes its share of the bonds, so a formally empty shell has one too.", "Energies are from the Fermi level, and states are counted down to −17 eV. A shell may have gaps between its marks, so its centre is a mean and needn't be a level. Weight in a distant band can pull a mark far out, and the centre too.", "Densities of states are of both spins, and are converged to about 5%, except beside narrow peaks and in dips. Those at the Fermi level are averaged over about 0.1 eV, so beside a steep edge they take in its tail.", "The rest of the states lies in shells that aren't named, such as most elements' outer s, or in no orbital, as between the atoms. Most metals' empty p shells aren't projected on, so their neighbours' counts and shares take in part of that weight."], "structure": {"cell": {"a": 4.065, "b": 4.202, "c": 4.216}, "sites": [["Mg", "1a", 0, 0, 0], ["Zr", "1g", 0, 0.5, 0.5], ["Ga", "1f", 0.5, 0.5, 0], ["Al", "1d", 0.5, 0, 0.5]], "relaxed_in": "r²SCAN", "starting_structure": "a calculated one from the Alexandria database"}, "values": {"filled_shells": {"Zr 4d": {"electrons_per_atom": 3.6, "centre_eV": -2.15, "lower_mark_eV": -5.2, "upper_mark_eV": -0.5}, "Ga 4s": {"electrons_per_atom": 1.2, "centre_eV": -6.94, "lower_mark_eV": -8.9, "upper_mark_eV": -3.6}, "Ga 4p": {"electrons_per_atom": 2.5, "centre_eV": -3.15, "lower_mark_eV": -6.5, "upper_mark_eV": -1.2}, "Al 3p": {"electrons_per_atom": 2.4, "centre_eV": -3.21, "lower_mark_eV": -7.4, "upper_mark_eV": -1.1}}, "states_at_the_fermi_level_per_eV_per_atom": 0.26, "mean_states_per_eV_per_atom_in_ranges_from_the_fermi_level": {"−1.5 to 0 eV": 0.35, "−0.3 to 0 eV": 0.29, "0 to 0.3 eV": 0.24, "0 to 1.5 eV": 0.44}, "shares_at_the_fermi_level_percent": {"Zr 4d": 61, "Ga 4p": 13, "Al 3p": 12, "Ga 4s": 2, "the rest": 12}, "states_at_the_fermi_level_per_eV_per_atom_of_its_element": {"Zr 4d": 0.63, "Ga 4s": 0.017, "Ga 4p": 0.13, "Al 3p": 0.13}}, "ground_state": {"method": "r²SCAN", "program": "our DFT code", "energy_above_hull_meV_per_atom": 41, "magnetic_order": "none"}, "notes_on_the_results": {"notes": ["Within 1.5 eV of the Fermi level the density of states, per eV and atom and averaged over about 0.1 eV, is highest (0.67) at the lower end of that range. Within 1.5 eV of the Fermi level it is lowest (0.23) at +0.15 eV."]}, "run_times": {"this_property": ["Our DFT code, r²SCAN single point with density of states (4 atoms, 9×9×9 k-mesh, 16×16×16 k-mesh for the density of states): 27 s on 4 vCPUs (AMD EPYC)."]}}